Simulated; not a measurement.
{"formula": "C4H8Cl3MnN", "space_group": "Cmc2_1", "property": "electronic permittivity and Born charges", "method": {"name": "HSE06 perturbation theory, with the ions held, on the structure from r²SCAN+rVV10, in its magnetic order", "program": "dft", "known_error": "In our tests of HSE06 on 15 magnetic insulators, beside four in which it gave no value or didn't finish, the electronic permittivity was typically 6% from the measured one, and no crystal's mean error was much over 10%, except in two compounds of Eu, whose values were 20 and 51% too high, but no tested crystal was molecular or hydrogen-bonded or was made of layers or chains."}, "notes": ["The indices and the reflectance, at normal incidence, hold well below the gap and above the vibrations, and the polarisability is by Clausius and Mossotti's relation. A single permittivity is a mean over directions, and the single index and the reflectance follow from the mean electronic permittivity. The principal indices are listed lowest first, and the birefringence is their spread.", "Tensors have x along a and y in the plane of a and b, and a Born tensor is that of the atom at its site's listed position, with a row for each direction of the field. An element's sites are numbered in the structure's order.", "The remaining notes are on the crystal's structure and ground state.", "Without a U, the gap in r²SCAN+rVV10 of a compound with moments on an open d shell can be several times too narrow.", "r²SCAN+rVV10 can choose the wrong magnetic order, or give one to a crystal that really has none."], "caution": "Some of these results are doubtful; see the notes after them.", "structure": {"cell": {"a": 7.175, "b": 17.257, "c": 6.404}, "sites": [["N", "4a", 0, 0.1222, -0.0084], ["H", "4a", 0, 0.2449, 0.4052], ["H", "4a", 0, 0.3175, 0.0511], ["H", "8b", 0.1232, 0.1039, 0.2892], ["H", "8b", 0.1139, 0.0912, 0.9432], ["H", "8b", 0.1237, 0.2065, 0.7907], ["Mn", "4a", 0, 0.4981, 0.8763], ["C", "4a", 0, 0.1321, 0.2258], ["C", "4a", 0, 0.2015, 0.8894], ["C", "4a", 0, 0.2178, 0.2527], ["C", "4a", 0, 0.2553, 0.0715], ["Cl", "4a", 0, 0.3841, 0.6212], ["Cl", "8b", 0.2398, 0.4479, 0.1317]], "relaxed_in": "r²SCAN+rVV10", "starting_structure": "a measured one from the Crystallography Open Database"}, "values": {"electronic_permittivity": 2.77, "refractive_index": 1.66, "principal_refractive_indices": [1.611, 1.646, 1.732], "birefringence": 0.122, "reflectance_below_the_gap": 0.062, "electronic_polarisability_Å3_per_formula_unit": 17.6, "electronic_permittivity_tensor": [[2.59, 0, 0], [0, 2.71, 0], [0, 0, 3.0]], "born_charges_e": [{"site": "N", "mean": -0.58, "tensor": [[-0.41, 0, 0], [0, -0.64, -0.07], [0, -0.13, -0.7]]}, {"site": "H1", "mean": 0.15, "tensor": [[0.21, 0, 0], [0, 0.18, 0.01], [0, -0.01, 0.07]]}, {"site": "H2", "mean": 0.17, "tensor": [[0.23, 0, 0], [0, 0.15, -0.03], [0, -0.01, 0.15]]}, {"site": "H3", "mean": 0.11, "tensor": [[0.11, -0.02, 0.04], [0, 0.03, -0.09], [0, -0.01, 0.18]]}, {"site": "H4", "mean": 0.46, "tensor": [[0.56, -0.19, -0.18], [-0.23, 0.32, 0.15], [-0.17, 0.13, 0.49]]}, {"site": "H5", "mean": 0.07, "tensor": [[0.08, -0.01, 0.02], [0, 0.13, 0.01], [0.06, -0.06, 0.01]]}, {"site": "Mn", "mean": 2.19, "tensor": [[1.96, 0, 0], [0, 1.8, 0.04], [0, 0.05, 2.82]]}, {"site": "C1", "mean": 0.23, "tensor": [[0.19, 0, 0], [0, 0.1, 0.12], [0, 0.17, 0.41]]}, {"site": "C2", "mean": 0.29, "tensor": [[0.22, 0, 0], [0, 0.52, -0.13], [0, -0.1, 0.13]]}, {"site": "C3", "mean": -0.11, "tensor": [[-0.32, 0, 0], [0, 0.11, -0.07], [0, -0.09, -0.13]]}, {"site": "C4", "mean": -0.11, "tensor": [[-0.32, 0, 0], [0, -0.12, 0.06], [0, 0.07, 0.11]]}, {"site": "Cl1", "mean": -1.15, "tensor": [[-0.82, 0, 0], [0, -1.34, 0.01], [0, -0.05, -1.29]]}, {"site": "Cl2", "mean": -1.19, "tensor": [[-1.22, 0.29, -0.09], [0.27, -0.87, 0.05], [-0.06, 0.08, -1.47]]}]}, "ground_state": {"method": "r²SCAN+rVV10", "program": "dft", "energy_above_hull_meV_per_atom": 133, "magnetic_order": "antiferromagnetic"}, "notes_on_the_results": {"notes": ["Those differ slightly, which adds to the error of any difference between the runs, and can by itself fail a check.", "The field's k-mesh was a little too coarse. So HSE06's response is corrected by half of the change that PBEsol+U shows from that mesh to a converged one, since HSE06's electronic permittivity changed by about that share in our tests. Uncorrected, the mean electronic permittivity is 2.76.", "The structure's stability wasn't tested in HSE06. In r²SCAN+rVV10 a vibration at Γ is imaginary, at 84i cm⁻¹."]}, "run_times": {"this_property": ["HSE06 single point (34 atoms, 8 k-points, spin-polarised): 33 s on 16 vCPUs (AMD EPYC).", "HSE06 DFPT permittivity and Born charges with their ground state (34 atoms, 8 k-points, spin-polarised): 13 min on 32 vCPUs (AMD EPYC).", "PBEsol+U single point (34 atoms, 24 k-points, spin-polarised): 15 s on 4 vCPUs (AMD EPYC).", "PBEsol+U single point (34 atoms, 120 k-points, spin-polarised): 22 s on 16 vCPUs (AMD EPYC).", "PBEsol+U single point with band energies, 2 runs (34 atoms, 120 k-points, spin-polarised): 28 s (bands at 6 k-points) and 32 s (bands at 62 k-points) on 16 vCPUs (AMD EPYC).", "PBEsol+U DFPT permittivity and Born charges with their ground state (34 atoms, 8 k-points, spin-polarised): 53 s on 16 vCPUs (AMD EPYC).", "PBEsol+U DFPT permittivity and Born charges with their ground state (34 atoms, 24 k-points, further k-points of its own for the field's response, spin-polarised): 44 s on 16 vCPUs (Intel Xeon).", "Together these used 7.8 vCPU-hours."]}}